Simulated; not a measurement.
{"formula": "Zn2GaAl4", "space_group": "R-3m", "property": "relaxed structure and formation energy", "method": {"name": "r²SCAN", "program": "dft", "known_error": "On alloys and other crystals with few anions or none in our tests, it missed measured formation enthalpies by 0.05 eV per atom and volumes by 1.5% on average. Its competing phases and elements may have used any of our builds. Put on one zero, their energies agreed within 0.13 meV per atom in nine of ten, but about one magnetic run in fifty ended in another state."}, "notes": ["A learned potential took the relaxation's first steps, and DFT finished it. No distortion of lower symmetry was looked for, except any that an order of spins or orbitals brings, so the crystal may be unstable against one.", "The hull is built from a list of measured and predicted phases of these elements, in the same method. Most of those were relaxed by a learned potential and then loosely by DFT, which in a few left the potential's cell as it was.", "The states at the Fermi level are averaged over about 0.1 eV.", "A label such as Al1 counts that element's sites, in the structure's order.", "The formation energy is relative to hcp Zn, α-Ga and fcc Al.", "Our list of phases has no other structure of this formula, so none was compared."], "structure": {"cell": {"a": 2.814, "c": 48.07}, "sites": [["Zn", "6c", 0, 0, 0.4293], ["Ga", "3a", 0, 0, 0], ["Al", "6c", 0, 0, 0.1426], ["Al", "6c", 0, 0, 0.2841]], "relaxed_in": "r²SCAN", "before_relaxation": {"source": "a calculated one from the Alexandria database", "space_group": "R-3m", "cell": {"a": 2.826, "c": 49.764}, "sites": [["Zn", "6c", 0, 0, 0.4294], ["Ga", "3a", 0, 0, 0], ["Al", "6c", 0, 0, 0.143], ["Al", "6c", 0, 0, 0.2842]]}}, "values": {"formation_energy_eV_per_atom": 0.05, "energy_above_hull_meV_per_atom": 50, "cohesive_energy_eV_per_atom": 2.83, "band_gap_eV": 0.0, "states_at_fermi_level_per_eV_per_atom": 0.32, "unenhanced_sommerfeld_coefficient_mJ_per_K2_per_mol_of_atoms": 0.76, "density_g_per_cm3": 4.66, "volume_Å3_per_atom": 15.7, "magnetic_order": "none", "dimensions_of_bonding": 3, "is_polar": false, "nearest_neighbours_Å": {"Zn–Al": 2.77, "Ga–Ga": 2.81}, "neighbours": {"Zn": "6 Al at 2.77 Å and 6 Zn at 2.81 Å [cuboctahedron]", "Ga": "6 Ga at 2.81 Å and 6 Al at 2.87 Å [cuboctahedron]", "Al1": "3 Zn at 2.77 Å and 9 Al (6 at 2.81 and 3 at 2.82 Å) [cuboctahedron]", "Al2": "3 Zn at 2.77 Å, 6 Al at 2.81 Å and 3 Ga at 2.87 Å [cuboctahedron]"}, "lowest_mixture_of_other_formulas": [{"formula": "Al", "share_of_atoms": 0.571}, {"formula": "Zn", "share_of_atoms": 0.286}, {"formula": "Ga", "share_of_atoms": 0.143}], "energy_above_that_mixture_meV_per_atom": 50}, "notes_on_the_results": {"notes": ["No moments survive from a start with parallel spins."]}, "run_times": {"relaxation_and_ground_state": ["The learned potential PET-MAD, first guess at the structure, which DFT may not use (7 atoms): 16 s on 4 vCPUs (AMD EPYC).", "r²SCAN single point, 4 runs (7 atoms): from 6 s (361 k-points, light settings) to 12 s (1,058 k-points) on 4 vCPUs (AMD EPYC), summing to 34 s.", "r²SCAN relaxation (7 atoms, 338 k-points, 5 steps): 11 s on 4 vCPUs (AMD EPYC).", "r²SCAN relaxation (7 atoms, 1,058 k-points, 10 steps): 17 s on 16 vCPUs (AMD EPYC).", "r²SCAN single point with band energies (7 atoms, 392 k-points, bands at 266 k-points): 9 s on 16 vCPUs (AMD EPYC).", "Together these used 11 vCPU-minutes."]}}